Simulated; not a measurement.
{"formula": "Ba4Y2Cu5FeO14", "space_group": "Cmmm", "property": "band gap", "method": {"name": "HSE06, without phonons or spin–orbit coupling", "program": "dft", "known_error": "In our tests on 44 magnetic insulators of 3d metals, HSE06 missed the measured gap, mostly an edge of absorption, by 0.7 eV on average, and was usually too wide."}, "notes": ["HSE06 can hold up moments and open a false gap in a compound that is really a metal, as many with one d electron or a mixed valence are.", "The remaining notes are on the crystal's structure and ground state.", "r²SCAN binds monovalent Cu in oxides too weakly against divalent Cu and the metal, by about 0.1 eV for each Cu atom in our test against measurement. So it makes Cu₂O unstable against CuO and Cu, though the real one is stable.", "r²SCAN+U can choose the wrong magnetic order, or give one to a crystal that really has none."], "caution": "The crystal's structure or ground state is in some doubt; see the notes after the results.", "structure": {"cell": {"a": 7.716, "b": 23.421, "c": 3.833}, "sites": [["Ba", "8p", 0.2488, 0.4072, 0], ["Y", "4e", 0.25, 0.25, 0], ["Cu", "2c", 0.5, 0, 0.5], ["Cu", "4j", 0, 0.1798, 0.5], ["Cu", "4j", 0, 0.3217, 0.5], ["Fe", "2d", 0, 0, 0.5], ["O", "4h", 0.2497, 0, 0.5], ["O", "4i", 0, 0.1892, 0], ["O", "4i", 0, 0.3112, 0], ["O", "4j", 0, 0.078, 0.5], ["O", "4j", 0, 0.4207, 0.5], ["O", "8q", 0.2489, 0.1892, 0.5]], "relaxed_in": "r²SCAN+U (U = 2.5 eV on Fe)", "starting_structure": "a calculated one from the Alexandria database"}, "values": {"band_gap_eV": 0.07, "gap_type": null, "least_direct_gap_eV": null, "sizes_of_the_largest_moments_within_atomic_spheres_μB": {"Fe": 2.58, "Cu": 0.68}}, "ground_state": {"method": "r²SCAN+U", "program": "dft", "energy_above_hull_meV_per_atom": 31, "band_gap_eV": 0.0, "magnetic_order": "antiferromagnetic"}, "notes_on_the_results": {"notes": ["Whether the gap is direct is left open, since the calculated cell, of 52 atoms, is nearly 4 copies of a smaller one, whose bands it folds together.", "The remaining notes are on the crystal's structure and ground state.", "The crystal comes out as a metal with its U, which suits insulators: a U favours moments, and an order of charges or orbitals that would open a gap can be missed."]}, "run_times": {"this_property": ["HSE06 single point with band energies, 3 runs (52 atoms, 9 k-points, spin-polarised): from 86 s (bands at 5 k-points) to 1.7 min (bands at 6 k-points) on 32 vCPUs (AMD EPYC), summing to 4.6 min.", "PBEsol+U single point, 2 runs (52 atoms, 6 k-points, spin-polarised): 31 s each on 4 vCPUs (AMD EPYC).", "PBEsol+U search for the lowest filling of the orbitals (52 atoms, 6 k-points, spin-polarised, light settings): 3.4 min on 16 vCPUs (AMD EPYC).", "Together these used 3.4 vCPU-hours."]}}